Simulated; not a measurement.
{"formula": "SrAgAuGa2", "space_group": "Imm2", "property": "optical response and colour of a metal", "method": {"name": "r²SCAN", "program": "dft", "known_error": "In our tests on 21 metals, its reflectance near 633 nm missed the measured one by 4 percentage points in the median, but by 19 to 28 in copper, TiN and AuAl₂, and in an earlier test by 38 in VN."}, "notes": ["The spectrum is that of independent particles, without local fields or spin–orbit coupling. The free electrons' damping isn't calculated, but taken as 0.1 eV. The transitions between bands are smeared by 0.1 eV, and their lifetimes, which would smooth peaks and dips, are left out.", "A reflectance is a flat surface's at normal incidence, and the colour is that of its mirror reflection in daylight. They and ε are means over polarisations. The film is free-standing and has that mean ε, and the sunlight is AM1.5G. The sphere is far smaller than the wavelength, and a value for a range is a mean over photon energy.", "r²SCAN puts the filled d bands of Ag and Au too high, so any transitions from them begin too low, in a true metal by some tenths of an eV.", "The lowest plasmon is taken as the first energy at which ε₁ rises through zero with an ε₂ under 2, or under 5 if that zero is sharp. The strongest peak of energy loss can lie far higher. Over 8 eV ε₁ often grazes zero, so the plasmon can be many eV wide, and another zero could have counted. Its energy hasn't been tested against measurement."], "structure": {"cell": {"a": 4.448, "b": 4.531, "c": 10.824}, "sites": [["Sr", "2a", 0, 0, 0], ["Ag", "2b", 0, 0.5, 0.2614], ["Au", "2a", 0, 0, 0.6078], ["Ga", "2a", 0, 0, 0.3731], ["Ga", "2b", 0, 0.5, 0.7435]], "relaxed_in": "r²SCAN", "starting_structure": "a calculated one from the Alexandria database"}, "values": {"unscreened_plasma_energy_of_free_electrons_eV": 5.13, "least_unscreened_plasma_energy_over_polarisations_eV": 4.84, "polarisation_of_plasmon_and_onset": "along b", "lowest_plasmon_eV": 11.62, "interband_onset_eV": null, "reflectance_percent": {"450 nm": 67, "550 nm": 67, "633 nm": 66, "650 nm": 65}, "permittivity_at_633_nm": {"ε1": -9.9, "ε2": 26}, "interband_ε2": {"0.5 eV": 21, "0.75 eV": 24, "1 eV": 31, "1.25 eV": 24, "1.5 eV": 26, "2 eV": 24, "3 eV": 7.2, "5 eV": 4.5}, "plasmonic_quality_−ε1/ε2_at_633_nm": 0.38, "colour_CIELAB": {"L*": 85, "a*": -1, "b*": 1, "C*": 2}, "sunlight_absorbed_by_an_opaque_piece_percent": 36, "daylight_through_a_10_nm_film_percent": 21, "width_of_hyperbolic_range_eV": 0.0, "absorption_of_a_small_sphere_in_water_um2_per_um3": {"400 to 700 nm": 19, "700 to 1350 nm": 4.9}, "mean_interband_ε2_from_800_to_2500_nm": 26}, "ground_state": {"method": "r²SCAN", "program": "dft", "energy_above_hull_meV_per_atom": 27, "magnetic_order": "none"}, "notes_on_the_results": {"notes": ["The free electrons' plasma energy is 5.13 eV (4.8 along a, 5.4 along b and 5.1 along c). The plasmon is given for light polarised along b, where the crystal conducts best. With the transitions between bands, the lowest plasmon lies at 11.62 eV, where that polarisation's ε₁ rises through zero and ε₂, with the free electrons' part, is 0.97.", "Up to 8 eV, the mean ε₂ of the transitions between bands has local peaks of 31 at 1.0 eV and 29 at 1.8 eV. For light polarised along b, the ε₂ of the transitions between bands is already over 1 at 0.3 eV, the lowest energy that is looked at, so no onset is given. A clear window, in which it stays under 1 just above the plasmon, is looked for only where the plasmon lies under 5 eV.", "At 633 nm, depending on the polarisation, it reflects 66% along a, 62% along b and 69% along c, a contrast of 7 points.", "The absorption of a small sphere of it in water has no strong, clear peak between 0.5 and 5 eV, but rises to 109 μm² per μm³ by 5 eV. The sphere's plasmon needs ε₁ near −3.5 and a small ε₂.", "From 1.10 eV to 1.84 eV, ε₁ is negative for one polarisation and positive for another. But to count as hyperbolic it has to be larger in size than ε₂ in both, and no such range is 0.05 eV wide. Within that stretch it comes nearest at 1.27 eV, where ε is 9.4 + 16i along a, −8.1 + 28i along b and −18 + 32i along c."]}, "run_times": {"this_property": ["r²SCAN single point with independent-particle optics (5 atoms, 576 k-points, 75 bands, k·p interpolation between the k-points): 82 s on 4 vCPUs (AMD EPYC)."]}}